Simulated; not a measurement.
{"formula": "Cr3AlC2", "space_group": "P6_3/mmc", "property": "magnetocrystalline anisotropy and orbital moments", "method": {"name": "r²SCAN with spin–orbit coupling, in the projected form, by second variation, summed by tetrahedra", "program": "dft", "known_error": "On 20 ferromagnetic metals in our tests, given their measured structures and orders, it had the measured easy direction for 16 and the anisotropy constant within a factor of two for 10, but another order can reverse its sign. r²SCAN has no unique form for spins that can tilt. On 60 random magnets with small cells, in the DFT code but with smearing, older PAW data and coarser k-meshes, the spin–orbit part in its multicollinear form, which we trust less, differed from the projected form's by a median of 21%, and had the other sign for 6. In the projected form, second variation came within 10% of self-consistent runs for 56 of the 58 of those that had both."}, "notes": ["The anisotropy is for 0 K, and includes the dipolar energy. We haven't tested the orbital moments against measurements.", "The remaining notes are on the crystal's structure and ground state.", "r²SCAN puts the magnetic metals Cr, Fe and Co too low in energy beside many of their compounds, so one that has been made can seem unstable, most of all where that element is among its competing phases.", "r²SCAN can give a metal moments that are too large, or that the real one lacks, and can choose the wrong order."], "structure": {"cell": {"a": 2.95, "c": 17.325}, "sites": [["Cr", "2a", 0, 0, 0], ["Cr", "4f", "1/3", "2/3", 0.1262], ["Al", "2b", 0, 0, 0.25], ["C", "4f", "1/3", "2/3", 0.5693]], "relaxed_in": "r²SCAN", "starting_structure": "a calculated one from the Open Quantum Materials Database"}, "values": {"anisotropy_constant_MJ_per_m3": -0.24, "anisotropy_energy_meV_per_magnetic_atom": -0.032, "easy_plane_at_right_angles_to": "c", "direction_is_clear_of_the_k_point_error": true, "field_that_turns_it_out_of_the_plane_T": 1.4, "spin_magnetisation_T": 0.42, "orbital_moments_μB": {"spins along c": {"Cr1": -0.026, "Cr2": -0.011}, "spins along a": {"Cr1": -0.02, "Cr2": -0.006}}}, "ground_state": {"method": "r²SCAN", "program": "dft", "energy_above_hull_meV_per_atom": 34, "magnetic_order": "ferrimagnetic"}, "notes_on_the_results": {"notes": ["In the calculated order, spins are opposed in all of the Cr1–Cr2 pairs at 2.77 Å and in none of the Cr1–Cr1 pairs at 2.95 Å. An element's sites are numbered as they come in the structure. The real crystal's pattern can be another.", "Spin–orbit coupling is added to the collinear state by second variation. In r²SCAN the spin moments within atomic spheres are Cr1 −1.60, Cr2 1.80, Al −0.08, C −0.06 μB.", "The spins lie in the plane at right angles to c. Along c they cost 0.0324 meV per magnetic atom more, so K = −0.239 MJ/m³, to within about 0.057 from the k-points and how they are summed.", "In meV per magnetic atom, the energy along a less that along c is made of +0.039 from spin–orbit coupling in second variation with smearing, −0.016 from removing the smearing and −0.056 from the dipolar fields between the atoms (without a sample's shape). Half the change in each element's spin–orbit energy is Cr +0.040, Al −0.001, C +0.001. That splits what two elements cause together equally between them, and would add up to the first part if second order were exact.", "Orbital moments are means over a site's atoms, projected on orthogonalised (Löwdin) atomic orbitals, in second variation, and positive where parallel to the atom's spin.", "As a magnet it has no easy axis, and so no magnetic hardness.", "The dipolar part is summed over the spin density of the run without spin–orbit coupling. It leaves out each atom's field on itself, taking an atom to be all the points that lie nearest to it. With touching spheres as the atoms, it would be −0.052 meV per magnetic atom, in place of −0.056.", "In its projected form, r²SCAN sees the spin density only along the direction that is being tested, so a tilt of the spins away from that direction has no exchange field.", "The finest k-mesh has 4,056 points. The directions' energies are summed on it by tetrahedra, which have no smearing but converge more slowly with the k-mesh. The density, the spin and orbital moments and the elements' shares have a Gaussian smearing of 0.1 eV. The PAW data and the cutoff, of 528 eV, are the defaults of the DFT code."]}, "run_times": {"this_property": ["r²SCAN single point (12 atoms, 507 k-points, spin-polarised): 15 s on 4 vCPUs (Intel Xeon).", "NumPy and SciPy, dipolar sum over the spin density: 4 s on 4 vCPUs (Intel Xeon).", "r²SCAN single point with force-theorem magnetic anisotropy, continued from the converged state (12 atoms, 507 k-points, 4,056-point k-mesh for the non-self-consistent bands, spin-polarised): 2.1 min on 4 vCPUs (Intel Xeon).", "Together these used 9.6 vCPU-minutes."]}}